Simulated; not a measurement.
{"formula": "ScHf3N", "space_group": "Pmn2_1", "property": "optical response and colour of a metal", "method": {"name": "r²SCAN", "program": "dft", "known_error": "In our tests on 21 metals, its reflectance near 633 nm missed the measured one by 4 percentage points in the median, but by 19 to 28 in copper, TiN and AuAl₂, and in an earlier test by 38 in VN."}, "notes": ["The spectrum is that of independent particles, without local fields or spin–orbit coupling. The free electrons' damping isn't calculated, but taken as 0.1 eV. The transitions between bands are smeared by 0.1 eV, and their lifetimes, which would smooth peaks and dips, are left out.", "A reflectance is a flat surface's at normal incidence, and the colour is that of its mirror reflection in daylight. They and ε are means over polarisations. The film is free-standing and has that mean ε, and the sunlight is AM1.5G. The sphere is far smaller than the wavelength, and a value for a range is a mean over photon energy. The dip is the lowest clear local minimum from 390 to 750 nm, and its place is only rough.", "The lowest plasmon is taken as the first energy at which ε₁ rises through zero with an ε₂ under 2, or under 5 if that zero is sharp. The strongest peak of energy loss can lie far higher. Over 8 eV ε₁ often grazes zero, so the plasmon can be many eV wide, and another zero could have counted. Its energy hasn't been tested against measurement."], "structure": {"cell": {"a": 6.445, "b": 5.637, "c": 5.139}, "sites": [["Sc", "2a", 0, 0.1745, 0], ["Hf", "2a", 0, 0.8295, 0.5007], ["Hf", "4b", 0.2487, 0.3516, 0.5099], ["N", "2a", 0, 0.5098, 0.7538]], "relaxed_in": "r²SCAN", "starting_structure": "a calculated one from the Alexandria database"}, "values": {"unscreened_plasma_energy_of_free_electrons_eV": 1.93, "least_unscreened_plasma_energy_over_polarisations_eV": 1.49, "polarisation_of_plasmon_and_onset": "along c", "lowest_plasmon_eV": 15.92, "interband_onset_eV": null, "reflectance_percent": {"450 nm": 49, "550 nm": 48, "633 nm": 51, "650 nm": 51}, "permittivity_at_633_nm": {"ε1": 0.8, "ε2": 17}, "dip_in_reflectance": {"wavelength_nm": 560, "reflectance_percent": 48}, "interband_ε2": {"0.5 eV": 57, "0.75 eV": 42, "1 eV": 34, "1.25 eV": 25, "1.5 eV": 20, "2 eV": 17, "3 eV": 11, "5 eV": 6.4}, "colour_CIELAB": {"L*": 75, "a*": 0, "b*": -1, "C*": 1}, "sunlight_absorbed_by_an_opaque_piece_percent": 47, "daylight_through_a_10_nm_film_percent": 27, "width_of_hyperbolic_range_eV": 0.0, "absorption_of_a_small_sphere_in_water_um2_per_um3": {"400 to 700 nm": 17, "700 to 1350 nm": 5.7}, "mean_interband_ε2_from_800_to_2500_nm": 34}, "ground_state": {"method": "r²SCAN", "program": "dft", "energy_above_hull_meV_per_atom": 73, "magnetic_order": "none"}, "notes_on_the_results": {"notes": ["The free electrons' plasma energy is 1.93 eV (1.9 along a, 1.5 along b and 2.3 along c). The plasmon is given for light polarised along c, where the crystal conducts best. That polarisation's ε₁ first rises through zero at 0.28 eV, but with an ε₂ of 91 that is too damped to count as a plasmon. The lowest zero that is sharp, or has little loss, is the plasmon at 15.92 eV.", "Up to 8 eV, the mean ε₂ of the transitions between bands has a local peak of 7.5 at 6.6 eV. For light polarised along c, the ε₂ of the transitions between bands is already over 1 at 0.3 eV, the lowest energy that is looked at, so no onset is given. A clear window, in which it stays under 1 just above the plasmon, is looked for only where the plasmon lies under 5 eV.", "At 633 nm, by axis, ε is 4.0 + 14i along a, −0.87 + 19i along b and −0.72 + 19i along c. Depending on the polarisation, it reflects 44% along a, 54% along b and 54% along c, a contrast of 10 points.", "The absorption of a small sphere of it in water has no strong, clear peak between 0.5 and 5 eV, but rises to 51 μm² per μm³ by 5 eV. The sphere's plasmon needs ε₁ near −3.5 and a small ε₂.", "From 3.22 eV to 4.36 eV, ε₁ is negative for one polarisation and positive for another, and that is the widest of several such stretches. But to count as hyperbolic it has to be larger in size than ε₂ in both, and no such range is 0.05 eV wide. Within that stretch it comes nearest at 4.18 eV, where ε is −0.99 + 6.1i along a, 0.41 + 6.6i along b and 1.1 + 6.7i along c."]}, "run_times": {"this_property": ["r²SCAN single point with independent-particle optics (10 atoms, 336 k-points, 95 empty bands): 67 min on 4 vCPUs (AMD EPYC)."]}}